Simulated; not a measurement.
{"formula": "Ti3TaNb4", "space_group": "Immm", "property": "optical response and colour of a metal", "method": {"name": "r²SCAN", "program": "dft", "known_error": "In our tests on 21 metals, its reflectance near 633 nm missed the measured one by 4 percentage points in the median, but by 19 to 28 in copper, TiN and AuAl₂, and in an earlier test by 38 in VN."}, "notes": ["The spectrum is that of independent particles, without local fields or spin–orbit coupling. The free electrons' damping isn't calculated, but taken as 0.1 eV. The transitions between bands are smeared by 0.1 eV, and their lifetimes, which would smooth peaks and dips, are left out.", "A reflectance is a flat surface's at normal incidence, and the colour is that of its mirror reflection in daylight. They and ε are means over polarisations. The film is free-standing and has that mean ε, and the sunlight is AM1.5G. The sphere is far smaller than the wavelength, and a value for a range is a mean over photon energy.", "These are the figures of the magnetic order that is given, and can change much with that order. The plasma energy and colour can be far off if the moments are false.", "The lowest plasmon is taken as the first energy at which ε₁ rises through zero with an ε₂ under 2, or under 5 if that zero is sharp. The strongest peak of energy loss can lie far higher. Over 8 eV ε₁ often grazes zero, so the plasmon can be many eV wide, and another zero could have counted. Its energy hasn't been tested against measurement.", "The remaining notes are on the crystal's structure and ground state.", "r²SCAN can give a metal moments that are too large, or that the real one lacks, and can choose the wrong order."], "structure": {"cell": {"a": 4.714, "b": 4.548, "c": 13.23}, "sites": [["Ti", "2a", 0, 0, 0], ["Ti", "4j", 0.5, 0, 0.3763], ["Ta", "2c", 0.5, 0.5, 0], ["Nb", "4i", 0, 0, 0.253], ["Nb", "4j", 0.5, 0, 0.1295]], "relaxed_in": "r²SCAN", "starting_structure": "a calculated one from the Alexandria database"}, "values": {"unscreened_plasma_energy_of_free_electrons_eV": 5.27, "least_unscreened_plasma_energy_over_polarisations_eV": 4.24, "polarisation_of_plasmon_and_onset": "along a", "lowest_plasmon_eV": 10.49, "interband_onset_eV": null, "reflectance_percent": {"450 nm": 50, "550 nm": 51, "633 nm": 56, "650 nm": 58}, "permittivity_at_633_nm": {"ε1": -4.6, "ε2": 15}, "interband_ε2": {"0.5 eV": 125, "0.75 eV": 60, "1 eV": 40, "1.25 eV": 29, "1.5 eV": 20, "2 eV": 15, "3 eV": 16, "5 eV": 14}, "plasmonic_quality_−ε1/ε2_at_633_nm": 0.31, "colour_CIELAB": {"L*": 77, "a*": 3, "b*": 2, "C*": 3}, "sunlight_absorbed_by_an_opaque_piece_percent": 33, "daylight_through_a_10_nm_film_percent": 28, "width_of_hyperbolic_range_eV": 0.0, "absorption_of_a_small_sphere_in_water_um2_per_um3": {"400 to 700 nm": 16, "700 to 1350 nm": 4.0}, "mean_interband_ε2_from_800_to_2500_nm": 47}, "ground_state": {"method": "r²SCAN", "program": "dft", "energy_above_hull_meV_per_atom": 44, "magnetic_order": "ferromagnetic"}, "notes_on_the_results": {"notes": ["The free electrons' plasma energy is 5.27 eV (5.8 along a, 5.7 along b and 4.2 along c). The plasmon is given for light polarised along a, where the crystal conducts best. That polarisation's ε₁ first rises through zero at 2.64 eV, but with an ε₂ of 15 that is too damped to count as a plasmon. The lowest zero that is sharp, or has little loss, is the plasmon at 10.49 eV.", "Up to 8 eV, the mean ε₂ of the transitions between bands has local peaks of 20 at 4.3 eV and 4.1 at 7.7 eV. For light polarised along a, the ε₂ of the transitions between bands is already over 1 at 0.3 eV, the lowest energy that is looked at, so no onset is given. A clear window, in which it stays under 1 just above the plasmon, is looked for only where the plasmon lies under 5 eV.", "At 633 nm, depending on the polarisation, it reflects 58% along a, 53% along b and 57% along c, a contrast of 5 points.", "The absorption of a small sphere of it in water has no strong, clear peak between 0.5 and 5 eV, but rises to 33 μm² per μm³ by 5 eV. The sphere's plasmon needs ε₁ near −3.5 and a small ε₂.", "From 2.99 eV to 3.53 eV, ε₁ is negative for one polarisation and positive for another, and that is the widest of several such stretches. But to count as hyperbolic it has to be larger in size than ε₂ in both, and no such range is 0.05 eV wide. Within that stretch it comes nearest at 3.28 eV, where ε is 1.6 + 15i along a, −0.88 + 17i along b and 1.1 + 16i along c."]}, "run_times": {"this_property": ["r²SCAN single point with independent-particle optics (8 atoms, 648 k-points, 324-point k-mesh for the optics, 138 bands, k·p interpolation between the k-points, spin-polarised): 98 s on 16 vCPUs (Intel Xeon)."]}}